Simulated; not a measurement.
{"formula": "GaNb(PO4)2(SO4)", "space_group": "Cc", "property": "dielectric response", "method": {"name": "r²SCAN perturbation theory, at 0 K", "program": "dft"}, "notes": ["The indices and the reflectance, at normal incidence, hold well below the gap and above the vibrations, and the polarisability is by Clausius and Mossotti's relation. A single permittivity is a mean over directions, and the single index and the reflectance follow from the mean electronic permittivity. The principal indices are listed lowest first, and the birefringence is their spread.", "Tensors have x along a and y in the plane of a and b, and a Born tensor is that of the atom at its site's listed position, with a row for each direction of the field. An element's sites are numbered in the structure's order.", "The listed frequencies are harmonic, at Γ and transverse, with each degenerate set given once, and a negative one is imaginary. Stability away from Γ wasn't calculated.", "The remaining notes are on the crystal's structure and ground state.", "In a wide-gap oxide of Ti, V, Nb, Ta, Mo or W, the gap in r²SCAN is typically 0 to 15% below the measured edge of absorption, by our tests."], "values": {"static_permittivity": null, "electronic_permittivity": 3.06, "ionic_permittivity": null, "refractive_index": 1.75, "principal_refractive_indices": [1.722, 1.754, 1.773], "birefringence": 0.05, "reflectance_below_the_gap": 0.074, "electronic_polarisability_Å3_per_formula_unit": 22.4, "static_permittivity_tensor": null, "electronic_permittivity_tensor": [[3.12, 0, 0.05], [0, 3.08, 0], [0.05, 0, 2.98]], "born_charges_e": [{"site": "Ga", "mean": 3.77, "tensor": [[3.85, 0.34, 0.2], [-0.35, 3.84, 0.01], [-0.16, -0.08, 3.63]]}, {"site": "Nb", "mean": 6.79, "tensor": [[6.89, 0.29, 0.51], [-0.08, 6.71, -0.23], [-0.22, 0.13, 6.78]]}, {"site": "P1", "mean": 4.35, "tensor": [[4.09, -0.66, -0.79], [-0.33, 4.67, 0.89], [-0.85, 0.92, 4.29]]}, {"site": "P2", "mean": 4.4, "tensor": [[5.24, -0.12, 0.79], [-0.12, 3.86, -0.16], [1.66, 0.57, 4.1]]}, {"site": "S", "mean": 4.36, "tensor": [[4.11, -0.37, -0.69], [-0.44, 4.95, 0.8], [0.15, 1.46, 4.03]]}, {"site": "O1", "mean": -1.8, "tensor": [[-2.16, -0.84, 0.64], [-0.79, -1.84, 0.29], [0.72, 0.34, -1.41]]}, {"site": "O2", "mean": -1.69, "tensor": [[-1.19, -0.3, -0.12], [-0.11, -1.9, -0.61], [0, -0.56, -1.98]]}, {"site": "O3", "mean": -2.31, "tensor": [[-2.52, -1.07, -1.88], [-0.84, -1.55, -0.98], [-1.61, -0.98, -2.85]]}, {"site": "O4", "mean": -1.55, "tensor": [[-1.57, 0.45, -0.69], [0.56, -1.33, 0.45], [-0.68, 0.25, -1.75]]}, {"site": "O5", "mean": -2.21, "tensor": [[-1.02, -0.37, 0.35], [0.02, -2.79, 1.93], [0.04, 1.75, -2.82]]}, {"site": "O6", "mean": -2.38, "tensor": [[-3.18, 1.61, 1.14], [1.84, -2.26, -0.9], [1.68, -1.15, -1.7]]}, {"site": "O7", "mean": -1.96, "tensor": [[-2.03, 0.68, 1.35], [0.92, -1.45, -1.06], [1.15, -0.77, -2.42]]}, {"site": "O8", "mean": -2.25, "tensor": [[-0.93, -0.54, 0.24], [-0.44, -4.24, 1.38], [0.17, 1.74, -1.58]]}, {"site": "O9", "mean": -1.63, "tensor": [[-2.41, -0.62, -0.28], [-0.7, -1.32, -0.29], [-0.59, -0.47, -1.14]]}, {"site": "O10", "mean": -2.36, "tensor": [[-3.95, -1.21, -1.37], [-0.85, -1.32, -0.33], [-1.72, -0.7, -1.79]]}, {"site": "O11", "mean": -1.83, "tensor": [[-1.3, -0.22, -0.03], [-0.29, -2.81, 0.59], [-0.1, 0.77, -1.38]]}, {"site": "O12", "mean": -1.71, "tensor": [[-1.9, 0.37, 0.63], [0.16, -1.22, -0.22], [0.37, -0.37, -2.01]]}], "infrared_active_frequencies_cm-1": [-33, 58, 66, 103, 103, 119, 124, 133, 136, 139, 141, 153, 156, 156, 168, 168, 177, 178, 183, 189, 194, 206, 210, 218, 234, 234, 237, 244, 245, 248, 253, 255, 271, 272, 282, 283, 306, 308, 311, 323, 330, 332, 357, 361, 371, 375, 400, 412, 415, 417, 429, 435, 440, 447, 450, 456, 462, 518, 541, 548, 554, 572, 580, 582, 585, 597, 612, 614, 614, 622, 630, 643, 661, 671, 676, 838, 860, 864, 934, 961, 975, 1003, 1005, 1037, 1061, 1101, 1117, 1124, 1144, 1147, 1163, 1172, 1190, 1201, 1218, 1230, 1247, 1267, 1346], "permittivity_that_each_adds": null, "other_optical_frequencies_cm-1": [], "highest_polar_longitudinal_frequency_cm-1": 1347}, "structure": {"cell": {"a": 14.793, "b": 8.553, "c": 8.835, "beta": 124.46}, "sites": [["Ga", "4a", -0.0067, 0.2482, -0.0013], ["Nb", "4a", 0.2157, 0.2589, 0.644], ["P", "4a", 0.0944, 0.4709, 0.8119], ["P", "4a", 0.4637, 0.4081, 0.8041], ["S", "4a", 0.2527, 0.1081, 0.3243], ["O", "4a", 0.0393, 0.3662, 0.8701], ["O", "4a", 0.0178, 0.4278, 0.1504], ["O", "4a", 0.0705, 0.1703, 0.4668], ["O", "4a", 0.1493, 0.1725, 0.1762], ["O", "4a", 0.1833, 0.427, 0.4768], ["O", "4a", 0.1658, 0.3689, 0.7686], ["O", "4a", 0.2692, 0.1291, 0.5046], ["O", "4a", 0.2532, 0.0656, 0.8017], ["O", "4a", 0.3413, 0.1763, 0.32], ["O", "4a", 0.3668, 0.3268, 0.7998], ["O", "4a", 0.4642, 0.4202, 0.3368], ["O", "4a", 0.4488, 0.3765, 0.6237]], "relaxed_in": "r²SCAN", "starting_structure": "a calculated one from the Materials Project"}, "ground_state": {"method": "r²SCAN", "program": "dft", "energy_above_hull_meV_per_atom": 23, "magnetic_order": "none"}, "notes_on_the_results": {"notes": ["The static permittivity is too unsure to count as a result. A vibration at Γ is imaginary, at 33i cm⁻¹, so in r²SCAN the crystal would distort, unless zero-point motion or heat holds it. The ions' response holds only at a minimum. Moving the atoms along the vibration at 33i cm⁻¹ would lower the space group to P1. From the electrons and the real vibrations alone, the static permittivity would be 9.42 along b, and from 9.19 to 10.6 in the plane of a and c, with a mean of 9.73.", "The lowest optical vibration's kinetic energy is 97% O, and the highest one's 62% O, 23% P and 14% S.", "By site, the lowest vibration's kinetic energy is 15% O8, 14% O4, 14% O9 and 12% O1."], "on_the_method": {"known_error": "In our tests against measurements, in r²SCAN, electronic permittivities under 5, in transition metals' compounds, were typically 10% off (4 crystals)."}}, "run_times": {"this_property": ["r²SCAN DFPT Γ-point phonons, permittivity and Born charges with their ground state (34 atoms, 24 k-points, further k-points of its own for the field's response): 2.0 min on 16 vCPUs (AMD EPYC)."]}}